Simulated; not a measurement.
{"property": "hyperfine couplings of a paramagnetic defect, as ESR and ENDOR would see them", "host": "hafnon, HfSiO₄", "formula": "HfSiO4", "defect": "Al on a site of Si next to Si on a site of Hf", "symbol": "Al_Si–Si_Hf", "charge": 0, "spin_S": "1/2", "method": "Every coupling is calculated by DFT, and not measured, in the plane-wave PAW program VASP 6.6.1 (a patched build), with the tensors as in Szász, Hornos, Marsman and Gali (Phys. Rev. B 88, 075202). Each is under its method's name: the screened hybrid HSE06; DD-PBE0, an unscreened hybrid with a share of 1/ε∞ = 0.269 of exact exchange (with ε∞ from r²SCAN in our DFT code); the meta-GGA r²SCAN; or the GGA PBEsol. With less exact exchange a trapped carrier tends to spread further. The cell has 180 sites, on r²SCAN's lattice from our DFT code, with the Γ point alone, a cutoff of 400 eV and the PAW files Al_GW, Hf_sv, O and Si_GW. The starting structure and the spin came from an earlier search over sites, shapes and spins, in r²SCAN and HSE06 in our DFT code. HSE06 relaxed it at that spin, aiming at forces under 0.05 eV/Å. Each method was then made self-consistent at that one structure and spin, from HSE06's orbitals. The contact term includes VASP's perturbative term for the core's polarisation at O, which VASP finds with a GGA's potential in every method. It leaves out the frozen core's polarisation at Al, Hf and Si. No quadrupole coupling is given for Hf, as the field gradient there depends too much on the PAW file or on spin–orbit coupling. The calculation is scalar-relativistic, with no spin–orbit coupling, and so has no g shift and no orbital term. It has no vibrations either. Nuclear spins, moments and abundances are from EasySpin's table, after Stone (IAEA INDC(NDS)-0658 and 0650).", "lab_check": "For nuclei other than transition-metal guests' own, the method passed its check against 73 measured couplings of 45 centres: HSE06's median error in a coupling's size was 7%, with 65 within 30%. DD-PBE0's was 7%, r²SCAN's 10% and PBEsol's 19%. HSE06's median error in 16 measured quadrupole couplings' sizes was 8%, and 58 of 71 centres had the point group of their source's model. Signs weren't checked, and many of the measured values were read from abstracts or from others' tables. Another 8 measured centres have no finished calculation.", "known_error": "In tests in HSE06 on a few centres, the largest coupling of the atom with the most spin changed by up to 7% in a cell twice as large (5 centres, in SiC, AlN, Si₃N₄ and HfO₂), by up to 3% with a higher cutoff and finer grids (9 centres), and by under 1% when relaxed further (10). In the first two of those tests, weaker couplings changed by up to 11% and 6%. All of those were at the Γ point. For five more centres in smaller cells of InGaZnO₄, In₂O₃ and ZnO, three of them at a mean-value point, the higher cutoff and finer grids changed none by over 4%. In narrower gaps the spin reaches further, and the errors are larger: for Se⁺ in Si, in PBEsol, 512 sites on a mesh changed the nearest Si's coupling by about 20%, and a weaker one by over a factor of two. Each PAW file was tested on a few small radicals or free ions, against all-electron X2C in PySCF in the same functional, with the coupling's operator by our own code. Each isotope below has VASP's error in a for the worst test with s-like spin, and for the worst with pure p or d spin, whose a comes from polarisation alone, where there was such a test. Those errors are percentages of the all-electron HSE06 value, and a positive one lies on the side away from zero. With p or d spin, much of r²SCAN's and PBEsol's difference from HSE06 in a is this error in the core's treatment, so b and the atoms' spins compare the functionals more fairly. The field gradients weren't tested in that way. Quadrupole couplings of B, Zn, Ga, Ge and In may be somewhat off. Searching 61 defects again, with three times the random moves, found a lower state at 7 of their 183 stable charges (4%).", "definitions": "Couplings are for H = S·A·I, with the state's whole spin S, and include the sign of the isotope's magnetic moment. The isotropic part a is the contact term. The axial part b is half of the dipolar principal value of largest size, so an axial tensor has a + 2b along its axis and a − b across it. At g = 2, 28.0 MHz splits a line by 1 mT. Vzz is the electric field gradient's principal value of largest size, and η is |Vxx − Vyy|/|Vzz|. In the methods other than HSE06, b and Vzz are from the principal values whose axes lie nearest to HSE06's. An atom's spin is the net spin, in electrons, of all the space that is nearer to it than to any other atom, so a vacancy's is shared among its neighbours. The parts by angular momentum are those within its PAW sphere, which misses much of a diffuse orbital and can take in some of a neighbour's. Places are in Å from the defect's middle. They and the axes are in the Cartesian frame of the primitive cell below. A small v is a vacancy.", "notes": ["The search met a lower state, at this charge or another, in which the host had rearranged further or another defect had formed. That state wasn't taken as a start.", "The quadrupole coupling of Al may be somewhat too small, through its PAW file."], "structure_in_HSE06": {"in_words": "One Al lies 0.32 Å from a 4-fold site of Si, with 4 O at 1.73 to 1.87 Å. One Si lies 0.45 Å from an 8-fold site of Hf, with 6 O at 1.78 to 1.93 Å and 1 Si at 2.62 Å. Those two atoms are 3.63 Å apart.", "atoms_as_element_x_y_z_spin": ["Al -1.54 0.00 0.96 0.00", "Si 1.54 0.00 -0.96 -0.01", "O -1.75 -1.24 2.15 0.00", "O -1.74 1.26 2.13 0.00", "O -2.81 0.01 -0.25 0.01", "O 0.11 -0.09 0.10 0.52", "O 2.58 0.01 -2.45 0.00", "O 1.47 1.83 -0.99 0.01", "O 1.52 -1.84 -0.99 0.00", "O 3.21 0.01 -0.15 0.00", "O 0.24 0.00 -2.38 0.01", "Si 1.37 0.01 -3.57 0.00", "O 1.32 -1.20 1.53 0.44"]}, "spin_on_all_atoms_by_element": {"HSE06": {"Al": 0.0, "Hf": 0.0, "O": 1.02, "Si": -0.01}, "DD-PBE0": {"Al": 0.0, "Hf": 0.0, "O": 1.02, "Si": -0.01}, "r²SCAN": {"Al": 0.0, "Hf": 0.0, "O": 1.02, "Si": -0.01}, "PBEsol": {"Al": 0.0, "Hf": 0.0, "O": 1.0, "Si": -0.01}}, "isotopes": {"²⁹Si": {"I": "1/2", "γ/2π_MHz/T": -8.465, "natural_abundance_percent": 4.6832, "tests_on_radicals": {"with s-like spin": {"all_electron_a_in_HSE06_MHz": -416, "VASP's_error_percent": {"HSE06": 1, "r²SCAN": -5, "PBEsol": 2}}, "with pure p spin": {"all_electron_a_in_HSE06_MHz": -145, "VASP's_error_percent": {"HSE06": 3, "r²SCAN": -15, "PBEsol": 8}}, "VASP's_error_in_b_in_HSE06_percent": -1}}, "²⁷Al": {"I": "5/2", "γ/2π_MHz/T": 11.103, "Q_barn": 0.1466, "natural_abundance_percent": 100.0, "tests_on_radicals": {"with s-like spin": {"all_electron_a_in_HSE06_MHz": 640, "VASP's_error_percent": {"HSE06": -1, "r²SCAN": -5, "PBEsol": 0}}, "with pure p spin": {"all_electron_a_in_HSE06_MHz": -118, "VASP's_error_percent": {"HSE06": 4, "r²SCAN": 11, "PBEsol": -4}}, "VASP's_error_in_b_in_HSE06_percent": 0}}, "¹⁷O": {"I": "5/2", "γ/2π_MHz/T": -5.774, "Q_barn": -0.0256, "natural_abundance_percent": 0.038, "tests_on_radicals": {"with s-like spin": {"all_electron_a_in_HSE06_MHz": -275, "VASP's_error_percent": {"HSE06": 3, "r²SCAN": 15, "PBEsol": 6}}, "with pure p spin": {"all_electron_a_in_HSE06_MHz": -58.8, "VASP's_error_percent": {"HSE06": 5, "r²SCAN": 69, "PBEsol": 19}}, "VASP's_error_in_b_in_HSE06_percent": 2}}, "¹⁷⁷Hf": {"I": "7/2", "γ/2π_MHz/T": 1.728, "Q_barn": 3.37, "natural_abundance_percent": 18.6, "tests_on_radicals": {"with pure d spin": "none", "with s-like spin": {"all_electron_a_in_HSE06_MHz": 511, "VASP's_error_percent": {"HSE06": 10, "r²SCAN": 10, "PBEsol": 12}}, "VASP's_error_in_b_in_HSE06_percent": -7}}}, "about_the_shells": "No symmetry was imposed on the runs. The approximate point group has those of the crystal's operations that keep the nearby atoms within 0.07 Å (0.2 Å in a flexible network, if its bonds match), and the main spins and their couplings within 15%, in HSE06 or on a mesh if one was run. Spins and tensors are averaged over it, since the supercell and its k-point often have less symmetry than the defect. Where they split like nuclei by more than that, the group found is too low. A shell is the nuclei of one element that lie about as far from the defect's middle and whose principal values match within about 5% of the largest, by symmetry or by chance. Its values are their mean, and its place, neighbours and axis are those of one of them. Only the defect's own atoms, those with the most spin and the most strongly coupled are given, and none that lies nearly as close to the defect's image in the next cell. The values are for one frozen structure, whose spin can be gathered on fewer atoms than ESR finds. A real centre that hops or tunnels between like distortions shows their average, and one on another of the host's sites may differ.", "approximate_point_group": "C1", "shells": [{"nucleus": "²⁹Si", "count": 1, "role": "the defect's own", "place_Å": "1.54 0.00 -0.96", "from_the_nearest_atom_with_the_most_spin_Å": 1.78, "neighbours": "6 O at 1.78 to 1.93 Å and 1 Si at 2.62 Å", "spin_on_each_atom": {"HSE06": -0.008, "DD-PBE0": -0.008, "r²SCAN": -0.007, "PBEsol": -0.005}, "spin_in_its_sphere_in_HSE06": {"s": -0.002, "p": -0.005, "d": -0.001}, "isotropic_a_MHz": {"HSE06": 20.5, "DD-PBE0": 20.7, "r²SCAN": 20.9, "PBEsol": 17.9}, "axial_b_MHz": {"HSE06": -0.41, "DD-PBE0": -0.4, "r²SCAN": -0.32, "PBEsol": -0.4}, "principal_values_in_HSE06_MHz": [21.0, 20.7, 19.7], "axis_of_b_in_HSE06": "0.74 0.33 -0.59"}, {"nucleus": "²⁷Al", "count": 1, "role": "the defect's own", "place_Å": "-1.54 0.00 0.96", "from_the_nearest_atom_with_the_most_spin_Å": 1.87, "neighbours": "4 O at 1.73 to 1.87 Å", "spin_on_each_atom": {"HSE06": -0.002, "DD-PBE0": -0.002, "r²SCAN": -0.002, "PBEsol": 0.0}, "spin_in_its_sphere_in_HSE06": {"s": -0.001, "p": -0.003, "d": 0.001}, "isotropic_a_MHz": {"HSE06": -12.5, "DD-PBE0": -12.6, "r²SCAN": -12.6, "PBEsol": -10.0}, "axial_b_MHz": {"HSE06": 0.82, "DD-PBE0": 0.82, "r²SCAN": 0.74, "PBEsol": 0.8}, "principal_values_in_HSE06_MHz": [-13.7, -12.9, -10.8], "axis_of_b_in_HSE06": "0.90 -0.05 -0.42", "quadrupole_coupling_eQVzz/h_MHz": {"HSE06": 7.84, "DD-PBE0": 7.88, "r²SCAN": 7.44, "PBEsol": 7.33}, "η_in_HSE06": 0.9}, {"nucleus": "¹⁷O", "count": 1, "role": "the one with the most spin in HSE06", "place_Å": "0.11 -0.09 0.10", "neighbours": "1 Si at 1.78 Å and 1 Al at 1.87 Å", "spin_on_each_atom": {"HSE06": 0.524, "DD-PBE0": 0.528, "r²SCAN": 0.499, "PBEsol": 0.461}, "spin_in_its_sphere_in_HSE06": {"s": 0.014, "p": 0.441}, "isotropic_a_MHz": {"HSE06": -85.9, "DD-PBE0": -87.4, "r²SCAN": -106, "PBEsol": -57.3}, "core's_part_of_a_in_HSE06_MHz": 71.3, "axial_b_MHz": {"HSE06": -84.6, "DD-PBE0": -85.4, "r²SCAN": -80.6, "PBEsol": -72.0}, "principal_values_in_HSE06_MHz": [-255, -1.76, -0.96], "axis_of_b_in_HSE06": "0.43 -0.57 0.70", "quadrupole_coupling_eQVzz/h_MHz": {"HSE06": 9.88, "DD-PBE0": 9.94, "r²SCAN": 9.39, "PBEsol": 8.72}, "η_in_HSE06": 0.5}, {"nucleus": "¹⁷O", "count": 1, "place_Å": "1.32 -1.20 1.53", "from_the_nearest_atom_with_the_most_spin_Å": 2.18, "neighbours": "1 Si at 1.64 Å and 1 Hf at 2.12 Å", "spin_on_each_atom": {"HSE06": 0.435, "DD-PBE0": 0.435, "r²SCAN": 0.429, "PBEsol": 0.413}, "spin_in_its_sphere_in_HSE06": {"s": 0.014, "p": 0.372}, "isotropic_a_MHz": {"HSE06": -88.9, "DD-PBE0": -90.5, "r²SCAN": -105, "PBEsol": -64.2}, "core's_part_of_a_in_HSE06_MHz": 60.0, "axial_b_MHz": {"HSE06": -71.6, "DD-PBE0": -71.8, "r²SCAN": -70.5, "PBEsol": -65.5}, "principal_values_in_HSE06_MHz": [-232, -18.0, -16.6], "axis_of_b_in_HSE06": "0.57 -0.44 0.69", "quadrupole_coupling_eQVzz/h_MHz": {"HSE06": 6.89, "DD-PBE0": 6.9, "r²SCAN": 6.6, "PBEsol": 6.25}, "η_in_HSE06": 0.79}, {"nucleus": "²⁹Si", "count": 1, "place_Å": "1.42 0.10 2.53", "from_the_nearest_atom_with_the_most_spin_Å": 2.77, "neighbours": "4 O at 1.57 to 1.64 Å", "spin_on_each_atom": {"HSE06": -0.004, "DD-PBE0": -0.004, "r²SCAN": -0.004, "PBEsol": -0.001}, "spin_in_its_sphere_in_HSE06": {"s": -0.002, "p": -0.004, "d": 0.001}, "isotropic_a_MHz": {"HSE06": 16.4, "DD-PBE0": 16.5, "r²SCAN": 17.4, "PBEsol": 14.6}, "axial_b_MHz": {"HSE06": 0.6, "DD-PBE0": 0.6, "r²SCAN": 0.57, "PBEsol": 0.69}, "principal_values_in_HSE06_MHz": [17.6, 16.3, 15.3]}, {"nucleus": "¹⁷O", "count": 1, "place_Å": "0.24 0.00 -2.38", "from_the_nearest_atom_with_the_most_spin_Å": 2.48, "neighbours": "2 Si at 1.64 to 1.93 Å and 1 Hf at 2.19 Å", "spin_on_each_atom": {"HSE06": 0.014, "DD-PBE0": 0.014, "r²SCAN": 0.015, "PBEsol": 0.017}, "spin_in_its_sphere_in_HSE06": {"s": 0.001, "p": 0.012}, "isotropic_a_MHz": {"HSE06": -9.97, "DD-PBE0": -10.0, "r²SCAN": -10.8, "PBEsol": -9.13}, "core's_part_of_a_in_HSE06_MHz": 1.74, "axial_b_MHz": {"HSE06": -2.62, "DD-PBE0": -2.58, "r²SCAN": -2.86, "PBEsol": -2.86}, "principal_values_in_HSE06_MHz": [-15.2, -7.36, -7.34], "axis_of_b_in_HSE06": "-0.02 0.03 1.00", "quadrupole_coupling_eQVzz/h_MHz": {"HSE06": 4.41, "DD-PBE0": 4.41, "r²SCAN": 4.21, "PBEsol": 4.1}, "η_in_HSE06": 0.43}, {"nucleus": "¹⁷⁷Hf", "count": 1, "place_Å": "1.42 -3.25 0.99", "from_the_nearest_atom_with_the_most_spin_Å": 3.54, "neighbours": "8 O at 2.10 to 2.43 Å", "spin_on_each_atom": {"HSE06": -0.003, "DD-PBE0": -0.003, "r²SCAN": -0.003, "PBEsol": -0.002}, "spin_in_its_sphere_in_HSE06": {"d": -0.003}, "isotropic_a_MHz": {"HSE06": -8.71, "DD-PBE0": -8.75, "r²SCAN": -9.81, "PBEsol": -8.2}, "axial_b_MHz": {"HSE06": 0.45, "DD-PBE0": 0.45, "r²SCAN": 0.42, "PBEsol": 0.45}, "principal_values_in_HSE06_MHz": [-9.41, -8.92, -7.81], "axis_of_b_in_HSE06": "0.52 0.50 0.69"}, {"nucleus": "¹⁷O", "count": 1, "place_Å": "2.63 -3.26 2.88", "from_the_nearest_atom_with_the_most_spin_Å": 4.92, "neighbours": "1 Si at 1.63 Å and 2 Hf at 2.13 to 2.24 Å", "spin_on_each_atom": {"HSE06": 0.016, "DD-PBE0": 0.015, "r²SCAN": 0.022, "PBEsol": 0.028}, "spin_in_its_sphere_in_HSE06": {"s": 0.001, "p": 0.014}, "isotropic_a_MHz": {"HSE06": -3.46, "DD-PBE0": -3.46, "r²SCAN": -4.96, "PBEsol": -3.25}, "core's_part_of_a_in_HSE06_MHz": 2.3, "axial_b_MHz": {"HSE06": -2.95, "DD-PBE0": -2.84, "r²SCAN": -3.9, "PBEsol": -4.58}, "principal_values_in_HSE06_MHz": [-9.37, -0.58, -0.45], "axis_of_b_in_HSE06": "-0.30 0.88 -0.36", "quadrupole_coupling_eQVzz/h_MHz": {"HSE06": -2.79, "DD-PBE0": -2.8, "r²SCAN": -2.56, "PBEsol": -2.44}, "η_in_HSE06": 0.9}], "agreement_between_methods": {"about": "Each is against HSE06. The overlap is 1 − Σ|s − s′|/Σ(|s| + |s′|) over all atoms, and is 1 where their spins are the same. The counts and the mean are over the shells above that have a principal value of 5 MHz or more in HSE06, and the mean is of the changes' sizes, in the principal value whose axis lies nearest to that of HSE06's largest. DD-PBE0 has nearly HSE06's share of exact exchange in this host, so their agreement is little test.", "DD-PBE0": {"overlap_of_the_atoms'_spins": 1.0, "shells_with_the_same_sign_of_a": "8 of 8", "same_strongest_shell": true, "mean_change_in_the_largest_principal_value_percent": 1}, "r²SCAN": {"overlap_of_the_atoms'_spins": 0.97, "shells_with_the_same_sign_of_a": "8 of 8", "same_strongest_shell": true, "mean_change_in_the_largest_principal_value_percent": 9}, "PBEsol": {"overlap_of_the_atoms'_spins": 0.92, "shells_with_the_same_sign_of_a": "8 of 8", "same_strongest_shell": true, "mean_change_in_the_largest_principal_value_percent": 15}}, "host_crystal": {"space_group": "I4_1/amd", "primitive_cell_Å": ["3.2906 3.2906 2.9854", "-3.2906 -3.2906 2.9854", "3.2906 -3.2906 -2.9854"], "supercell_matrix": [[3, 1, 1], [-1, 0, 2], [-2, -3, -2]], "nearest_image_Å": 13.7}, "run_times": ["a rough start in PBEsol or PBEsol+U, an HSE06 relaxation, and the couplings in HSE06 and then in the three other methods, in VASP (180 atoms): 12,377 s on 16 vCPUs (AMD EPYC)."]}